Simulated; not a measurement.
{"formula": "Ca2MnTaO6", "space_group": "P-1", "property": "magnetocrystalline anisotropy and orbital moments", "method": {"name": "r²SCAN with spin–orbit coupling, by second variation with a local stand-in for r²SCAN's exchange–correlation kernel in the spins' response", "program": "dft", "known_error": "Our tests hardly cover such a crystal, and so don't give its error."}, "notes": ["These values belong to the calculated collinear order, which may well not be the real one, and another order would have others.", "Orbital moments are means over a site's atoms, within atomic spheres, in second variation, and positive where parallel to the atom's spin.", "With so heavy an element, second variation can be a third off a self-consistent result.", "None of the insulators with first-row d³ or high-spin d⁵ ions that we set against measurement had a measured anisotropy over 0.3 meV per magnetic atom. Where the calculated one was larger, PBE and r²SCAN have differed by as much as a factor of two or three.", "The finest k-mesh has 384 points, with 134 empty bands and a smearing of 0.05 eV.", "The anisotropy is for 0 K, and includes the dipolar energy. We haven't tested the orbital moments against measurements.", "An element's sites are numbered as they come in the structure.", "The remaining notes are on the crystal's structure and ground state.", "In our tests on oxides, the gap in r²SCAN with a U missed measured ones by 0.5 eV on average, and was about as often too wide as too narrow.", "r²SCAN+U can choose the wrong magnetic order, or give one to a crystal that really has none."], "caution": "Some of these results are doubtful; see the notes after them.", "structure": {"cell": {"a": 5.353, "b": 5.389, "c": 5.55, "alpha": 118.53, "beta": 118.52, "gamma": 90.16}, "sites": [["Ca", "2i", 0.2661, 0.7628, 0.5287], ["Mn", "1a", 0, 0, 0], ["Ta", "1e", 0.5, 0.5, 0], ["O", "2i", 0.1503, 0.2376, 0.8934], ["O", "2i", 0.2997, 0.8091, 0.0065], ["O", "2i", 0.3189, 0.3214, 0.5299]], "relaxed_in": "r²SCAN+U (U = 1.7 eV on Mn)", "starting_structure": "a calculated one from the Alexandria database"}, "values": {"anisotropy_constant_MJ_per_m3": 1.32, "anisotropy_energy_meV_per_magnetic_atom": 0.97, "easy_axis": "[0.54 0.56 1]", "hard_axis": "[1 −0.81 0.04]", "direction_is_clear_of_the_known_error": null, "orbital_moments_μB": {"spins along [0.54 0.56 1]": {"Mn": -0.031}, "spins along [0.84 1 −0.20]": {"Mn": -0.008}}}, "ground_state": {"method": "r²SCAN+U", "program": "dft", "energy_above_hull_meV_per_atom": 21, "magnetic_order": "antiferromagnetic"}, "notes_on_the_results": {"notes": ["In the calculated order, spins are parallel out to 5.35 Å, and opposed in all of the Mn–Mn pairs at 5.39 Å and in none at 5.55 Å. The real crystal's pattern can be another.", "These values may be far off, even in sign, since it is an insulator whose Mn has 4 of one spin's d orbitals, and none of the other's, over 80% full.", "Spin–orbit coupling is added to the collinear state by second variation. In r²SCAN the spin moments within atomic spheres are Mn ±3.22, O3 ±0.05 μB. This calculation leaves out the U, so its moments and gap differ from the ground state's. Without spin–orbit coupling, and on a rough k-mesh, the gap is about 1.2 eV.", "The easiest direction comes out as [0.54 0.56 1]. Spins along [0.84 1 −0.20] cost 0.97 meV per magnetic atom more, and along [1 −0.81 0.04], the hardest, 1.11. The barrier between the first two is K = 1.32 MJ/m³.", "In meV per magnetic atom, the energy along [0.84 1 −0.20] less that along [0.54 0.56 1] is made of +0.97 from spin–orbit coupling in second variation and +0.00 from the dipolar fields of every atom's moment, an anion's too (without a sample's shape). Half the change in each element's spin–orbit energy is Ca +0.00, Mn +0.82, Ta +0.18, O −0.03. That splits what two elements cause together equally between them, and would add up to the first part if second order were exact.", "The remaining notes are on the crystal's structure and ground state.", "The crystal lies 21 meV per atom above another structure of this formula, one built by analogy with a form of Ca₂CrTaO₆, in space group P-1 too but with its atoms arranged differently.", "Another structure of this formula, one from the Materials Project in space group P2_1/m, lies 7 meV per atom below the crystal.", "In rougher runs, whose k-points may differ, another magnetic order lies only 0.2 meV per Mn above the one that is given, and has a gap in r²SCAN+U that is about 0.7 eV narrower."]}, "run_times": {"this_property": ["r²SCAN single point with force-theorem magnetic anisotropy, 2 runs (20 atoms, 48 k-points, spin-polarised): 46 s and 2.3 min (384-point k-mesh for the non-self-consistent bands) on 16 vCPUs (AMD EPYC).", "pymatgen, Ewald sums of magnetic dipoles: 1 s on 4 vCPUs (AMD EPYC).", "Together these used 49 vCPU-minutes."]}}